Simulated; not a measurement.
{"formula": "Lu3NbO7", "space_group": "P-1", "property": "Seebeck coefficient against doping and temperature", "of": {"carriers": "electrons"}, "method": {"name": "Boltzmann equation at a constant relaxation time, on r²SCAN's bands with spin–orbit coupling", "program": "The DFT code and BoltzTraP2 26.3.1", "known_error": "In our only tests with gaps over 1 eV in r²SCAN, on three oxides and TiCoSb, whose gaps reach 2.2 eV, it fell short of all 14 measured coefficients, typically by a third."}, "notes": ["BoltzTraP2 interpolated the bands from 240 k-points that symmetry leaves distinct, and misses further points near the edges by about 1 meV.", "Each mass is that of one parabolic band with as many electrons and the same conductivity or Seebeck coefficient.", "While one sign of carrier conducts, the coefficient depends on how the relaxation time changes with energy, and not on its length. The second set of values has scattering in proportion to the density of states, which in doped crystals missed measurements by more, nearly always falling short, and sometimes had the wrong sign.", "Doping only moves the Fermi level in the static crystal's bands, which is crude at 10²¹ per cm³. Phonon drag and polarons are left out, and whether the crystal can be so doped or so heated isn't calculated.", "The remaining notes are on the crystal's structure and ground state.", "In a wide-gap oxide of Ti, V, Nb, Ta, Mo or W, the gap in r²SCAN is typically 0 to 15% below the measured edge of absorption, by our tests."], "caution": "Some of these results are doubtful; see the notes after them.", "structure": {"cell": {"a": 6.228, "b": 6.35, "c": 7.438, "alpha": 73.33, "beta": 89.55, "gamma": 82.2}, "sites": [["Lu", "2i", 0.2651, 0.4609, 0.3851], ["Lu", "2i", 0.2675, 0.4527, 0.8953], ["Lu", "2i", 0.4539, 0.993, 0.749], ["Nb", "1a", 0, 0, 0], ["Nb", "1b", 0, 0, 0.5], ["O", "2i", 0.0729, 0.6614, 0.1104], ["O", "2i", 0.0789, 0.6765, 0.5447], ["O", "2i", 0.0963, 0.9482, 0.7641], ["O", "2i", 0.2937, 0.0687, 0.0204], ["O", "2i", 0.2948, 0.0742, 0.4467], ["O", "2i", 0.4441, 0.3463, 0.6661], ["O", "2i", 0.4632, 0.36, 0.1592]], "relaxed_in": "r²SCAN", "starting_structure": "a guess, made by putting other elements into another crystal's structure, and relaxing or resizing it with learned potentials"}, "values": {"net_doping_per_cm3": [1e+18, 1e+19, 1e+20, 1e+21], "seebeck_coefficient_microvolt_per_K": {"300 K": [-655, -457, -260, -81], "600 K": [-727, -529, -332, -144], "900 K": [-772, -573, -376, -183]}, "seebeck_coefficient_with_scattering_by_density_of_states_microvolt_per_K": {"300 K": [-628, -430, -236, -53], "600 K": [-692, -493, -295, -102], "900 K": [-731, -533, -335, -141]}, "seebeck_coefficient_by_axis_microvolt_per_K": {"best conducting": {"300 K": [-659, -460, -263, -87], "600 K": [-734, -536, -338, -152], "900 K": [-779, -581, -383, -191]}, "second": {"300 K": [-648, -449, -252, -63], "600 K": [-703, -505, -306, -110], "900 K": [-739, -540, -342, -145]}, "third": {"300 K": [-627, -430, -247, -239], "600 K": [-869, -672, -477, -284], "900 K": [-877, -678, -479, -269]}}, "conductivity_over_relaxation_time_1e18_per_ohm_m_s": {"300 K": [0.012, 0.12, 1.1, 9.9], "600 K": [0.0098, 0.098, 0.97, 8.7], "900 K": [0.0083, 0.083, 0.82, 7.5]}, "conductivity_over_relaxation_time_by_axis_1e18_per_ohm_m_s": {"best conducting": {"300 K": [0.024, 0.24, 2.4, 22], "600 K": [0.021, 0.21, 2.1, 20], "900 K": [0.019, 0.19, 1.9, 17]}, "second": {"300 K": [0.01, 0.1, 1.0, 8.0], "600 K": [0.0078, 0.078, 0.77, 6.1], "900 K": [0.0058, 0.058, 0.57, 4.7]}, "third": {"300 K": [0.00019, 0.0018, 0.017, 0.15], "600 K": [0.00029, 0.0029, 0.029, 0.41], "900 K": [0.00044, 0.0044, 0.045, 0.53]}}, "fermi_level_above_the_conduction_band_bottom_eV": {"300 K": [-0.14, -0.08, -0.01, 0.09], "600 K": [-0.33, -0.21, -0.09, 0.06], "900 K": [-0.54, -0.36, -0.18, 0.03]}, "conductivity_mass_in_electron_masses": {"300 K": [2.4, 2.4, 2.5, 2.9], "600 K": [2.9, 2.9, 2.9, 3.2], "900 K": [3.4, 3.4, 3.4, 3.7]}, "seebeck_mass_in_electron_masses": {"300 K": [3.5, 3.5, 3.4, 2.8], "600 K": [3.1, 3.1, 3.0, 2.9], "900 K": [2.9, 2.9, 2.9, 2.8]}, "highest_power_factor_over_relaxation_time_1e10_W_per_m_K2_s": {"300 K": 9.4, "600 K": 18, "900 K": 25}, "doping_at_that_power_factor_per_cm3": {"300 K": 3e+20, "600 K": 7e+20, "900 K": 1e+21}, "seebeck_coefficient_at_that_power_factor_microvolt_per_K": {"300 K": -170, "600 K": -167, "900 K": -183}, "gap_of_these_bands_eV": 2.96}, "ground_state": {"method": "r²SCAN", "program": "dft", "energy_above_hull_meV_per_atom": 27, "magnetic_order": "none"}, "notes_on_the_results": {"notes": ["The bands have a gap of 2.96 eV, against a gap of 3.07 eV without spin–orbit coupling.", "Within 0.3 eV of their bottom, the conduction bands have minima at the zone-boundary point k = (0.5, 0, 0) (one valley) and at Γ (one valley, 0.17 eV higher). Here k is in the reciprocal axes of the conventional cell. Valleys with a barrier of under 15 meV between them count as one.", "The values without an axis are for grains of all orientations side by side. In so low a symmetry the axes are the conductivity's principal ones, which are found anew at each doping and temperature. It can conduct under 5% as well along the third as it does at best, so the coefficient there is of little use.", "The highest power factor is sought among the dopings of 10¹⁷ to 10²¹ per cm³ that give the coefficient the carriers' own sign, and leave the Fermi level within 0.5 eV of the gap. At 900 K it is still rising at one of those limits."]}, "run_times": {"this_property": ["r²SCAN+SOC single point with band energies, 3 runs (22 atoms, 36 k-points): from 55 s (bands at 74 k-points) to 64 s (bands at 97 k-points) on 16 vCPUs (AMD EPYC), summing to 2.9 min.", "BoltzTraP2, band interpolation and Boltzmann transport (22 atoms, 26 bands, 240 irreducible k-points): 6 s on 4 vCPUs (Intel Xeon).", "BoltzTraP2, band interpolation and search for valleys (22 atoms, 26 bands, 240 irreducible k-points): 2 s on 4 vCPUs (Intel Xeon).", "Together these used 47 vCPU-minutes."]}}